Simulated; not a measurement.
{"formula": "K3ScPu2O9", "space_group": "P-3m1", "property": "relaxed structure and formation energy", "method": {"name": "r²SCAN", "program": "dft", "known_error": "On compounds of Pa to Cm in our tests, with or without rVV10, it missed over 50 measured formation enthalpies by 0.07 to 0.08 eV per atom and 147 volumes by 2.2% on average."}, "notes": ["A learned potential took the relaxation's first steps, and DFT finished it. No distortion of lower symmetry was looked for, except any that an order of spins or orbitals brings, so the crystal may be unstable against one.", "The values with spin–orbit coupling rest on a further run, with no atom moved and the spins started along c. All the others leave it out. With Pa to Cm we haven't tested the coupling's effect on the formation energy against measurement, and it can differ much between functionals and between programs.", "The hull is built from a list of measured and predicted phases of these elements, in the same method. Most of those were relaxed by a learned potential and then loosely by DFT, which in a few left the potential's cell as it was.", "In our tests the cohesive energies of 22 transition metals missed by 0.4 eV per atom on average, and a compound carries its elements' errors in proportion.", "In our tests the cohesive energies of Th to Cm missed by up to 1 eV per atom.", "The density takes Pu's mass number as 244.", "A label such as K1 counts that element's sites, in the structure's order.", "The formation energy is relative to bcc K, hcp Sc (ferromagnetic in r²SCAN, unlike the real metal; the moments lower that metal by about 40 meV per Sc atom), distorted δ-Pu (not its usual form, antiferromagnetic in r²SCAN, unlike the real metal) and O₂ molecules.", "Our list of phases has no other structure of this formula, so none was compared.", "A partly filled 5f shell has several states in r²SCAN, and a calculation can end in one that is up to 0.1 eV per atom above the lowest, with another gap and another ranking of the magnetic orders.", "The moments on plutonium are the spins alone, without the orbital moment, which opposes the spin and is usually as large or larger. The real moments on plutonium, and their order, may be quite different, or they may vanish.", "Plutonium has no stable isotope, so this crystal is radioactive.", "With spin–orbit coupling a gap in r²SCAN is usually too narrow, so it needn't be nearer the real one than the gap without.", "r²SCAN can choose the wrong magnetic order, or give one to a crystal that really has none."], "caution": "Some of these results are doubtful; see the notes after them.", "structure": {"cell": {"a": 5.89, "c": 7.208}, "sites": [["K", "1a", 0, 0, 0], ["K", "2d", "1/3", "2/3", 0.3378], ["Sc", "1b", 0, 0, 0.5], ["Pu", "2d", "1/3", "2/3", 0.8257], ["O", "3e", 0.5, 0, 0], ["O", "6i", 0.1697, 0.8303, 0.6695]], "relaxed_in": "r²SCAN", "before_relaxation": {"source": "a calculated one from the Alexandria database", "space_group": "P-3m1", "cell": {"a": 5.935, "c": 7.286}, "sites": [["K", "1a", 0, 0, 0], ["K", "2d", "1/3", "2/3", 0.3397], ["Sc", "1b", 0, 0, 0.5], ["Pu", "2d", "1/3", "2/3", 0.8275], ["O", "3e", 0.5, 0, 0], ["O", "6i", 0.1699, 0.8301, 0.6702]]}}, "values": {"formation_energy_eV_per_atom": -2.708, "energy_above_hull_meV_per_atom": 58, "cohesive_energy_eV_per_atom": 5.28, "band_gap_eV": 0.63, "gap_is_direct": false, "least_direct_gap_eV": 0.72, "density_g_per_cm3": 6.09, "volume_Å3_per_atom": 14.43, "magnetic_order": "antiferromagnetic", "kind_of_order_is_decided_in_this_method": true, "net_moment_μB_per_formula_unit": 0.0, "formation_energy_with_spin_orbit_eV_per_atom": -2.775, "band_gap_with_spin_orbit_eV": 0.47, "dimensions_of_bonding": 3, "is_polar": false, "nearest_neighbours_Å": {"Pu–O": 2.01, "Sc–O": 2.12, "K–O": 2.92}, "neighbours": {"K1": "12 O at 2.94 Å [KO₁₂ cuboctahedron]", "K2": "12 O (3 at 2.92, 6 at 2.95 and 3 at 2.97 Å) [KO₁₂ cuboctahedron]", "Sc": "6 O at 2.12 Å [ScO₆ octahedron]", "Pu": "6 O (3 at 2.01 and 3 at 2.11 Å) [PuO₆ octahedron]", "O1": "2 Pu at 2.11 Å (180° apart) and 4 K (2 at 2.94 and 2 at 2.97 Å)", "O2": "1 Pu at 2.01 Å, 1 Sc at 2.12 Å and 4 K (1 at 2.92, 1 at 2.94 and 2 at 2.95 Å)"}, "shortest_distances_of_other_pairs_Å": {"K–Pu": 3.52, "K–Sc": 3.6}, "lowest_mixture_of_other_formulas": [{"formula": "K2PuO4", "space_group": "I4/mmm", "share_of_atoms": 0.467, "formation_energy_eV_per_atom": -2.475, "structure_is_from": "the Materials Project"}, {"formula": "K2Pu2O7", "space_group": "P-1", "share_of_atoms": 0.367, "formation_energy_eV_per_atom": -2.639, "structure_is_by_analogy": true}, {"formula": "Sc2O3", "space_group": "Ia-3", "share_of_atoms": 0.167, "formation_energy_eV_per_atom": -3.857, "structure_is_from": "the Materials Project"}], "energy_above_that_mixture_meV_per_atom": 58}, "notes_on_the_results": {"notes": ["Through its 6 O, Sc shares corners with 6 Pu. Through its 6 O, Pu shares corners with 3 Sc and 3 Pu (Pu–O–Pu 180°). That count leaves out K.", "A distortion to a lower symmetry strains the crystal by up to 0.6%, which is averaged out in the structure that is given.", "The band gap is indirect, from M to Γ. The least direct gap lies at M. r²SCAN puts the filled 5f levels of plutonium too high and the empty ones too low, so the real gap may be much wider than r²SCAN's, as it was by 1.5 to 2 eV in our tests of three dioxides.", "Spin–orbit coupling changes the gap by at most a third, and on average narrows the direct gaps by under a third of the least one, so the bands are taken not to be inverted by it."]}, "run_times": {"relaxation_and_ground_state": ["The learned potential PET-OMat, first guess at the structure, which DFT may not use (15 atoms): 12 s on 4 vCPUs (AMD EPYC).", "r²SCAN single point, 15 runs (15 atoms): from 9 s (100 k-points, light settings) to 90 s (72 k-points, spin-polarised, light settings) on 4 vCPUs (Intel Xeon), summing to 14 min.", "r²SCAN single point, 37 runs (spin-polarised): from 17 s (30 atoms, 50 k-points, light settings) to 2.7 min (30 atoms, 90 k-points) on 16 vCPUs, summing to 34 min.", "r²SCAN relaxation, 5 runs (spin-polarised): from 77 s (15 atoms, 240 k-points, 5 steps) to 4.6 min (30 atoms, 48 k-points, 6 steps) on 16 vCPUs (Intel Xeon), summing to 14 min.", "r²SCAN single point with band energies, 2 runs (15 atoms, 180 k-points, spin-polarised): 60 s (bands at 37 k-points) and 2.2 min (bands at 168 k-points) on 16 vCPUs (Intel Xeon).", "r²SCAN single point with band energies (15 atoms, 60 k-points, bands at 10 k-points, spin-polarised): 2.0 min on 4 vCPUs (Intel Xeon).", "r²SCAN+SOC single point with band energies, 2 runs (15 atoms, 60 k-points): 3.2 min (bands at 10 k-points) and 8.6 min (with a search for the band edges over many further k-points) on 16 vCPUs (Intel Xeon).", "Together these used 18 vCPU-hours."]}}